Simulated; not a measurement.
{"formula": "Y2IrCuGa4", "space_group": "Amm2", "property": "electric field gradients and quadrupole couplings", "method": {"name": "r²SCAN", "program": "dft", "known_error": "These runs use's own PAW data, which differ from the ground state's."}, "notes": ["The gradients are for atoms at rest. Vzz is the tensor's principal value of largest size. A coupling is the size of eQVzz/h, for the isotope's tabulated quadrupole moment Q (Stone, IAEA, INDC(NDS)-0833, 2021). A site's number counts its element's sites in the structure's order.", "Spin–orbit coupling is left out, which can move the gradients at and beside Ir. In our tests it moved some heavy elements' by next to nothing, and Bi's in Bi₂Se₃ by over half.", "At Y1, Y2, Cu, Ga1 and Ga2, a coarser mesh of k-points may change the gradient by up to a quarter, or by 0.04 × 10²¹ V/m² where it is small."], "caution": "Some of these results are doubtful; see the notes after them.", "structure": {"cell": {"a": 6.662, "b": 4.224, "c": 10.175}, "sites": [["Y", "2a", 0, 0, 0], ["Y", "2b", 0.5, 0, 0.1577], ["Ir", "2a", 0, 0, 0.2855], ["Cu", "2b", 0.5, 0, 0.8718], ["Ga", "4c", 0.1989, 0, 0.7165], ["Ga", "4c", 0.3085, 0, 0.4432]], "relaxed_in": "r²SCAN", "starting_structure": "a calculated one from the Open Quantum Materials Database"}, "values": {"sites": {"Y1": {"Vzz_1e21_V_per_m2": -8.71, "asymmetry": 0.73}, "Y2": {"Vzz_1e21_V_per_m2": 1.9, "asymmetry": 0.32}, "Ir": {"Vzz_1e21_V_per_m2": 12.5, "asymmetry": 0.32, "Vzz_axis": "along a", "isotope": "191Ir", "quadrupole_coupling_size_MHz": 247, "highest_NQR_line_MHz": 126}, "Cu": {"Vzz_1e21_V_per_m2": 2.85, "asymmetry": 0.28, "isotope": "63Cu", "quadrupole_coupling_size_MHz": 15.2, "highest_NQR_line_MHz": 7.69}, "Ga1": {"Vzz_1e21_V_per_m2": 8.08, "asymmetry": 0.49, "isotope": "69Ga", "quadrupole_coupling_size_MHz": 33.4, "highest_NQR_line_MHz": 17.3}, "Ga2": {"Vzz_1e21_V_per_m2": 4.34, "asymmetry": 0.94, "isotope": "69Ga", "quadrupole_coupling_size_MHz": 18.0, "highest_NQR_line_MHz": 10.2}}}, "ground_state": {"method": "r²SCAN", "program": "dft", "energy_above_hull_meV_per_atom": 4, "magnetic_order": "none"}, "notes_on_the_results": {"notes": ["By Löwdin's projections in the DFT code, Ir's d orbitals hold 8.08 electrons, and dxy + dx²−y² − (dxz + dyz)/2 − dz² is +0.11, with z along the axis of Vzz. These counts move charge from anions to cations, so they compare only between sites with like neighbours, and to about 0.03 electron. A positive imbalance makes Vzz more positive, but uneven p orbitals, which aren't counted, often outweigh it.", "The gradient at Ir is less sure than the known error says.", "Where the asymmetry is near 1, Vzz's sign and axis say little."]}, "run_times": {"this_property": ["r²SCAN single point with electric field gradients (8 atoms, 2,688 k-points): 2.0 min on 4 vCPUs (Intel Xeon).", "r²SCAN single point with electric field gradients on a coarser k-mesh as a check (8 atoms, 1,350 k-points): 2.3 min on 4 vCPUs (Intel Xeon).", "r²SCAN single point (8 atoms, 600 k-points): 48 s on 4 vCPUs (AMD EPYC).", "Together these used 20 vCPU-minutes."]}}